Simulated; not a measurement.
{"formula": "Ca2Mg2NiAs3", "space_group": "P6_3/mmc", "property": "band gap", "method": {"name": "HSE06, without phonons or spin–orbit coupling", "program": "dft", "known_error": "In our tests HSE06 closed several narrow gaps, of up to 0.3 eV, and an optical one of 0.75 eV. A zero can also be false where the real crystal has a lower symmetry."}, "notes": ["The run keeps the crystal's symmetry, so it could miss a gap that needs orbitals or charges to order."], "caution": "The crystal's structure or ground state is in some doubt; see the notes after the results.", "structure": {"cell": {"a": 4.201, "c": 22.575}, "sites": [["Ca", "4e", 0, 0, 0.1612], ["Mg", "4f", "1/3", "2/3", 0.5421], ["Ni", "2c", "1/3", "2/3", 0.25], ["As", "2d", "1/3", "2/3", 0.75], ["As", "4f", "1/3", "2/3", 0.0804]], "relaxed_in": "r²SCAN", "starting_structure": "a calculated one, made by putting other elements into a structure from the Materials Project or the Crystallography Open Database and relaxing it with the learned potential PET-OMat"}, "values": {"band_gap_eV": 0.0, "sizes_of_the_largest_moments_within_atomic_spheres_μB": {"Ni": 0.53}}, "ground_state": {"method": "r²SCAN", "program": "dft", "energy_above_hull_meV_per_atom": 45, "band_gap_eV": 0.0, "magnetic_order": "ferromagnetic", "kind_of_order_is_decided_in_this_method": false}, "notes_on_the_results": {"notes": ["Neither spin has a gap at the Fermi level in HSE06.", "The remaining notes are on the crystal's structure and ground state.", "The magnetic order is undecided, since the lowest states are too close to rank with confidence. DFT often gives a metal weak moments that the real one lacks, so this one's may not be real."]}, "run_times": {"this_property": ["HSE06 single point with band energies (16 atoms, 98 k-points, bands at 7 k-points, spin-polarised): 8.5 min on 32 vCPUs (AMD EPYC).", "HSE06 single point (16 atoms, 98 k-points, spin-polarised): 5.0 min on 16 vCPUs (Intel Xeon 6975P-C).", "Together these used 5.9 vCPU-hours."]}}